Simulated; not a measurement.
{"formula": "CeNdO2Br2", "space_group": "P4mm", "property": "relaxed structure and formation energy", "method": {"name": "r²SCAN+rVV10", "program": "our DFT code"}, "notes": ["The hull is built from a list of measured and predicted phases of these elements, in the same method. Most of those were relaxed by a learned potential and then loosely by DFT, which in a few left the potential's cell as it was.", "A label such as Br1 counts that element's sites, in the structure's order.", "Our list of phases has no other structure of this formula, so none was compared.", "Nd is calculated as trivalent, with its 4f electrons held in the core, so their moment and levels are left out. Its PAW file is pslibrary's, regenerated with an added f projector that was set by agreement with VASP.", "Beside the open 4f shell of trivalent Ce, Eu or Yb, the gap in r²SCAN+rVV10 usually opens at the 4f levels, and was 4 to 8 times too narrow in our tests on five oxides.", "r²SCAN+rVV10 can choose the wrong magnetic order, or give one to a crystal that really has none.", "The moment on Ce is the spin alone, without the orbital moment, which opposes the spin and is usually larger."], "caution": "Some of these results are doubtful; see the notes after them.", "values": {"formation_energy_eV_per_atom": -3.217, "energy_above_hull_meV_per_atom": 0, "band_gap_eV": 0.6, "gap_is_direct": true, "least_direct_gap_eV": 0.6, "density_g_per_cm3": 6.43, "volume_Å3_per_atom": 20.49, "magnetic_order_without_the_4f_moments_of_Nd": "ferromagnetic", "kind_of_order_is_decided_in_this_method": false, "net_moment_without_the_4f_moments_of_Nd_μB_per_formula_unit": 1.0, "dimensions_of_bonding": 3, "is_polar": true, "nearest_neighbours_Å": {"Ce–O": 2.35, "Nd–O": 2.36, "Nd–Br": 3.24, "Ce–Br": 3.26}, "neighbours": {"Ce": "4 O at 2.35 Å and 5 Br (4 at 3.26 and 1 at 3.57 Å) [1 more Br at 3.83 Å]", "Nd": "4 O at 2.36 Å and 5 Br (4 at 3.24 and 1 at 3.52 Å) [1 more Br at 3.88 Å]", "O": "2 Ce at 2.35 Å and 2 Nd at 2.36 Å", "Br1": "4 Nd at 3.24 Å and 1 Ce at 3.57 Å", "Br2": "4 Ce at 3.26 Å and 1 Nd at 3.52 Å"}, "shortest_distances_of_other_pairs_Å": {"Ce–Nd": 3.72}, "lowest_mixture_of_other_formulas": [{"formula": "CeOBr", "space_group": "P4/nmm", "share_of_atoms": 0.5, "formation_energy_eV_per_atom": -3.223, "structure_is_from": "the Materials Project"}, {"formula": "NdOBr", "space_group": "P4/nmm", "share_of_atoms": 0.5, "formation_energy_eV_per_atom": -3.212, "structure_is_from": "the Materials Project"}], "energy_above_that_mixture_meV_per_atom": 0}, "structure": {"cell": {"a": 4.076, "c": 7.399}, "sites": [["Ce", "1a", 0, 0, 0], ["Nd", "1b", 0.5, 0.5, 0.3188], ["O", "2c", 0.5, 0, 0.1591], ["Br", "1a", 0, 0, 0.5176], ["Br", "1b", 0.5, 0.5, 0.795]], "relaxed_in": "r²SCAN+rVV10", "before_relaxation": {"source": "a calculated one from the Open Quantum Materials Database", "space_group": "P4mm", "cell": {"a": 4.013, "c": 8.078}, "sites": [["Ce", "1a", 0, 0, 0], ["Nd", "1b", 0.5, 0.5, 0.3041], ["O", "2c", 0.5, 0, 0.1564], ["Br", "1a", 0, 0, 0.5024], ["Br", "1b", 0.5, 0.5, 0.801]]}}, "notes_on_the_results": {"notes": ["DFT reaches this structure both by itself and after a learned potential has taken the relaxation's first steps. No distortion of lower symmetry was looked for, except any that an order of spins or orbitals brings, so the crystal may be unstable against one.", "Through its 4 O and 5 Br, Ce shares faces with 4 Ce, edges with 8 Nd, and corners with 4 Ce. Through its 4 O and 5 Br, Nd shares faces with 4 Nd, edges with 8 Ce, and corners with 4 Nd.", "The crystal's strongest bonds, judged by their lengths, formed layers before its relaxation, and now form a three-dimensional network. A bond that joins them, Nd–Br, has shortened from 4.01 to 3.52 Å.", "The formation energy is relative to fcc Ce, double hcp Nd, O₂ molecules and solid Br₂.", "Holding 4f in the core leaves false steps in formation energy from one lanthanide to the next. In our tests against measurement, and relative to La₂O₃, the sesquioxides in plain r²SCAN are bound too weakly by 0.4 eV for each Pr, 0.25 for Nd and 0.1 for Sm, and too strongly by up to 0.1 for Tb to Er and 0.2 for Tm. Gd's and Lu's, with 4f in the valence, are 0.15 and 0.2 too weak on that scale. The steps are smaller in alloys. The energy above the hull mostly cancels these steps. r²SCAN leaves the 4f electron of trivalent Ce at the Fermi level, which can make an insulator a metal. A partly filled 4f shell has several states in r²SCAN, and a calculation can end in one that is up to 0.1 eV per atom above the lowest. A frozen 4f shell overstates the lanthanides' contraction. In our r²SCAN tests against measured cells, insulators' volumes were typically 2% too large with Pr or Nd and 1 to 2% too small with Dy to Tm, against 0.5% too large with Y, La or Lu.", "The magnetic order is undecided, since the lowest states are too close to rank with confidence.", "The band gap is direct, at Γ. Both edges of the gap belong to the majority spin. The valence bands are as high at Z, to within 0.01 eV."], "on_the_method": {"known_error": "On compounds with a large volume per atom in our tests, it missed measured formation enthalpies by 0.06 eV per atom and volumes by 1.7% on average. Its competing phases and elements may have used any of our builds. Put on one zero, their energies agreed within 0.13 meV per atom in nine of ten, but about one magnetic run in fifty ended in another state."}}, "run_times": {"relaxation_and_ground_state": ["The learned potential PET-OMat, first guess at the structure, which DFT may not use (6 atoms): 8 s on 4 vCPUs (AMD EPYC).", "Our DFT code, r²SCAN+rVV10 single point, 31 runs (spin-polarised): from 19 s (6 atoms, 100 k-points, light settings) to 5.7 min (12 atoms, 75 k-points, light settings) on 4 vCPUs (Intel Xeon), summing to 33 min.", "Our DFT code, r²SCAN+rVV10 single point, 2 runs (12 atoms, spin-polarised): 27 s (168 k-points) and 38 s (256 k-points) on 16 vCPUs.", "Our DFT code, r²SCAN+rVV10 relaxation, 8 runs (spin-polarised): from 47 s (12 atoms, 72 k-points, 2 steps) to 8.9 min (12 atoms, 72 k-points, 13 steps) on 16 vCPUs, summing to 27 min.", "Our DFT code, r²SCAN+rVV10 relaxation, 2 runs (6 atoms, 128 k-points, spin-polarised): 49 s (2 steps) and 2.5 min (8 steps) on 4 vCPUs (Intel Xeon).", "Our DFT code, r²SCAN+rVV10 single point (6 atoms, 150 k-points, light settings): 8 s on 4 vCPUs (Intel Xeon).", "Our DFT code, r²SCAN+rVV10 single point with band energies (6 atoms, 294 k-points, bands at 196 k-points, spin-polarised): 37 s on 16 vCPUs (Intel Xeon).", "Our DFT code, r²SCAN+rVV10 single point with band energies (6 atoms, 294 k-points, bands at 15 k-points, spin-polarised): 98 s on 4 vCPUs (Intel Xeon).", "Together these used 10 vCPU-hours."]}}